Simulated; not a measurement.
{"formula": "LiTcO4·3H2O", "space_group": "P6_3mc", "property": "relaxed structure and formation energy", "method": {"name": "r²SCAN+rVV10", "program": "dft", "known_error": "On molecular and organic crystals with hydrogen in our tests, none with a Hubbard U, it put 14 formation energies 0.1 eV per atom below their measured enthalpies, and made volumes 5% too small, on average. Its competing phases and elements may have used any of our builds. Put on one zero, their energies agreed within 0.13 meV per atom in nine of ten, but about one magnetic run in fifty ended in another state."}, "notes": ["A learned potential took the relaxation's first steps, and DFT finished it. No distortion of lower symmetry was looked for, except any that an order of spins or orbitals brings, so the crystal may be unstable against one.", "The hull is built from a list of measured and predicted phases of these elements, in the same method. Most of those were relaxed by a learned potential and then loosely by DFT, which in a few left the potential's cell as it was.", "In our tests the cohesive energies of 22 transition metals missed by 0.4 eV per atom on average, and a compound carries its elements' errors in proportion.", "The density takes Tc's mass number as 98.", "The formation energy leaves out zero-point energy, which matters with so much hydrogen.", "A label such as O1 counts that element's sites, in the structure's order.", "The formation energy is relative to bcc Li, hcp Tc, O₂ molecules and H₂ molecules.", "Our list of phases has no other structure of this formula, so none was compared.", "Technetium has no stable isotope, so this crystal is radioactive.", "The gap in r²SCAN+rVV10 is typically 20 to 30% too narrow, by our tests."], "structure": {"cell": {"a": 7.782, "c": 5.3}, "sites": [["Li", "2a", 0, 0, 0], ["Tc", "2b", "1/3", "2/3", 0.2021], ["O", "2b", "1/3", "2/3", 0.8808], ["O", "6c", 0.1216, 0.8784, 0.7498], ["O", "6c", 0.454, 0.546, 0.3062], ["H", "12d", 0.0667, 0.3314, 0.7543]], "relaxed_in": "r²SCAN+rVV10", "before_relaxation": {"source": "a calculated one from the Materials Project", "space_group": "P6_3mc", "cell": {"a": 7.952, "c": 5.756}, "sites": [["Li", "2a", 0, 0, 0], ["Tc", "2b", "1/3", "2/3", 0.2004], ["O", "2b", "1/3", "2/3", 0.9002], ["O", "6c", 0.1191, 0.8809, 0.7501], ["O", "6c", 0.4534, 0.5466, 0.2981], ["H", "12d", 0.0646, 0.3253, 0.7571]]}}, "values": {"formation_energy_eV_per_atom": -1.368, "energy_above_hull_meV_per_atom": 0, "cohesive_energy_eV_per_atom": 4.18, "band_gap_eV": 3.92, "gap_is_direct": false, "least_direct_gap_eV": 3.97, "density_g_per_cm3": 2.66, "volume_Å3_per_atom": 9.26, "magnetic_order": "none", "dimensions_of_bonding": 1, "is_polar": true, "nearest_neighbours_Å": {"O–H": 0.97, "Tc–O": 1.7, "Li–O": 2.11}, "neighbours": {"Li": "6 O at 2.11 Å [LiO₆ octahedron, angles 85 to 95°]", "Tc": "4 O (1 at 1.70 and 3 at 1.72 Å) [TcO₄ tetrahedron]", "O1": "1 Tc at 1.70 Å", "O2": "2 H at 0.97 Å (105° apart) and 2 Li at 2.11 Å (Li–O–Li 78°)", "O3": "1 Tc at 1.72 Å", "H": "1 O at 0.97 Å, facing 1 O at 1.92 Å (O–H···O 166°)"}, "shortest_distances_of_other_pairs_Å": {"Li–Li": 2.65}, "lowest_mixture_of_other_formulas": [{"formula": "H2O", "space_group": "R-3", "share_of_atoms": 0.6, "formation_energy_eV_per_atom": -1.067, "structure_is_from": "the Materials Project"}, {"formula": "LiTcO4", "space_group": "P-1", "share_of_atoms": 0.4, "formation_energy_eV_per_atom": -1.798, "structure_is_by_analogy": true}], "energy_above_that_mixture_meV_per_atom": -8}, "notes_on_the_results": {"notes": ["Through its 6 O, Li shares faces with 2 Li. Through its 4 O, Tc shares no corner.", "The strongest bonds, judged by their lengths, form chains and separate TcO₄ groups, and the shortest contact between those is O–H at 1.92 Å. Between atoms other than H it is O–O at 2.88 Å.", "No moments survive from a start with parallel spins.", "The band gap is indirect, from K to a point near k = (0, 0, 0.38). The least direct gap lies at Γ. Here k is in the reciprocal axes of the conventional cell."]}, "run_times": {"relaxation_and_ground_state": ["r²SCAN+rVV10 single point (30 atoms, 36 k-points, spin-polarised): 22 s on 4 vCPUs (AMD EPYC).", "r²SCAN+rVV10 relaxation, 2 runs (30 atoms): 10 s (175 k-points, 2 steps) and 13 s (36 k-points, 11 steps) on 16 vCPUs (AMD EPYC).", "r²SCAN+rVV10 single point with band energies, 2 runs (30 atoms, 45 k-points): 9 s (bands at 44 k-points) and 12 s (bands at 23 k-points) on 16 vCPUs (AMD EPYC).", "Together these used 13 vCPU-minutes."]}}